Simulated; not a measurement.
{"formula": "Sr2Cu2O5", "space_group": "Pbam", "property": "Seebeck coefficient against doping and temperature", "of": {"carriers": "electrons"}, "method": {"name": "Boltzmann equation at a constant relaxation time, on r²SCAN's bands with spin–orbit coupling", "program": "The DFT code and BoltzTraP2 26.3.1", "known_error": "In our tests on six undoped semimetals at 300 K, it had the wrong sign in four, and missed the measured coefficients by 9 to 177 μV/K. In later tests with the DFT code on ScAs and WSi₂, whose bands overlap by over 1 eV, it had the right signs, and missed their small coefficients by up to 7 μV/K. Our only test on a doped crystal whose bands overlap by over 0.1 eV in r²SCAN was Cu₃SbSe₄, which is really a semiconductor, and there it missed measured coefficients by up to 340 μV/K. Our checks add no k-points between the lines that a note describes, so a value can occasionally be off by several times what they show, above all where many bands cross near an edge, as in a supercell."}, "notes": ["Each mass is that of one parabolic band with as many electrons and the same conductivity or Seebeck coefficient. Those are of the electrons alone, and count the undoped crystal's own among them.", "The values without an axis are for grains of all orientations side by side.", "While one sign of carrier conducts, the coefficient depends on how the relaxation time changes with energy, and not on its length. The second set of values has scattering in proportion to the density of states, which in doped crystals missed measurements by more, nearly always falling short, and sometimes had the wrong sign. Among undoped semimetals it had the measured sign in CoSi, NbP, NbAs, TaAs and ScAs, but on r²SCAN's bands not in Fe₂VAl.", "Doping only moves the Fermi level in the static crystal's bands, which is crude at 10²¹ per cm³. Phonon drag and polarons are left out, and whether the crystal can be so doped or so heated isn't calculated."], "caution": "Some of these results are doubtful; see the notes after them.", "structure": {"cell": {"a": 5.481, "b": 10.898, "c": 3.695}, "sites": [["Sr", "4g", 0.2168, 0.1348, 0], ["Cu", "4h", 0.2436, 0.3783, 0.5], ["O", "2b", 0, 0, 0.5], ["O", "4g", 0.2022, 0.4027, 0], ["O", "4h", 0.0105, 0.732, 0.5]], "relaxed_in": "r²SCAN", "starting_structure": "a calculated one from the Materials Project"}, "values": {"net_doping_per_cm3": [1e+18, 1e+19, 1e+20, 1e+21], "seebeck_coefficient_microvolt_per_K": {"300 K": [-18, -18, -19, -24], "600 K": [-26, -26, -27, -35], "900 K": [-34, -34, -35, -40]}, "seebeck_coefficient_with_scattering_by_density_of_states_microvolt_per_K": {"300 K": [-62, -62, -60, -47], "600 K": [-89, -89, -88, -69], "900 K": [-92, -92, -90, -73]}, "seebeck_coefficient_by_axis_microvolt_per_K": {"a": {"300 K": [32, 32, 32, 20], "600 K": [41, 41, 41, 35], "900 K": [37, 37, 37, 28]}, "b": {"300 K": [17, 17, 17, 20], "600 K": [54, 54, 53, 44], "900 K": [74, 74, 73, 59]}, "c": {"300 K": [-34, -34, -35, -33], "600 K": [-46, -46, -47, -49], "900 K": [-54, -54, -54, -54]}}, "conductivity_over_relaxation_time_1e18_per_ohm_m_s": {"300 K": [42, 43, 43, 53], "600 K": [50, 50, 50, 58], "900 K": [58, 58, 58, 64]}, "conductivity_over_relaxation_time_by_axis_1e18_per_ohm_m_s": {"a": {"300 K": [23, 23, 22, 17], "600 K": [22, 22, 21, 18], "900 K": [21, 21, 20, 19]}, "b": {"300 K": [12, 11, 11, 9.7], "600 K": [12, 12, 11, 9.6], "900 K": [12, 12, 12, 10]}, "c": {"300 K": [93, 93, 96, 130], "600 K": [120, 120, 120, 150], "900 K": [140, 140, 140, 160]}}, "undoped_seebeck_coefficient_microvolt_per_K": {"300 K": -18, "600 K": -26, "900 K": -34}, "undoped_seebeck_coefficient_with_scattering_by_density_of_states_microvolt_per_K": {"300 K": -62, "600 K": -89, "900 K": -92}, "undoped_seebeck_coefficient_by_axis_microvolt_per_K": {"a": {"300 K": 32, "600 K": 41, "900 K": 37}, "b": {"300 K": 17, "600 K": 54, "900 K": 75}, "c": {"300 K": -34, "600 K": -46, "900 K": -54}}, "undoped_conductivity_over_relaxation_time_1e18_per_ohm_m_s": {"300 K": 42, "600 K": 50, "900 K": 58}, "undoped_conductivity_over_relaxation_time_by_axis_1e18_per_ohm_m_s": {"a": {"300 K": 23, "600 K": 22, "900 K": 21}, "b": {"300 K": 12, "600 K": 12, "900 K": 12}, "c": {"300 K": 93, "600 K": 120, "900 K": 140}}, "undoped_carriers_of_each_sign_per_cm3": {"300 K": 6.5e+20, "600 K": 9e+20, "900 K": 1.2e+21}, "fermi_level_above_the_conduction_band_bottom_eV": {"300 K": [0.22, 0.22, 0.23, 0.29], "600 K": [0.25, 0.25, 0.25, 0.31], "900 K": [0.28, 0.28, 0.29, 0.34]}, "conductivity_mass_in_electron_masses": {"300 K": [0.6, 0.6, 0.6, 0.66], "600 K": [0.67, 0.67, 0.67, 0.72], "900 K": [0.75, 0.75, 0.76, 0.81]}, "seebeck_mass_in_electron_masses": {"300 K": [1.6, 1.6, 1.5, 1.4], "600 K": [1.4, 1.4, 1.4, 1.3], "900 K": [1.2, 1.2, 1.2, 1.2]}, "highest_power_factor_over_relaxation_time_1e10_W_per_m_K2_s": {"300 K": 3.1, "600 K": 7.2, "900 K": 10}, "doping_at_that_power_factor_per_cm3": {"300 K": 1e+21, "600 K": 1e+21, "900 K": 1e+21}, "seebeck_coefficient_at_that_power_factor_microvolt_per_K": {"300 K": -24, "600 K": -35, "900 K": -40}, "overlap_of_these_bands_eV": 0.34}, "ground_state": {"method": "r²SCAN", "program": "dft", "energy_above_hull_meV_per_atom": 55, "magnetic_order": "none"}, "notes_on_the_results": {"notes": ["The undoped crystal's own electrons and holes change the coefficient by 10 μV/K or more up to 10²¹ per cm³ at 300 K, up to 10²¹ at 600 K and up to 10²¹ at 900 K, and the second set's often at heavier doping and lower temperature too. Those values hang on the overlap, and on giving electrons and holes the same relaxation time. r²SCAN can close a real gap.", "The bands have an overlap of 0.34 eV, against an overlap of 0.34 eV without spin–orbit coupling. A narrow gap or an overlap can change much with the method, and these results with it.", "Within 0.3 eV of their bottom, the conduction bands have minima at Γ (one valley).", "The sums count the calculated bands' states within 1.2 eV of the band edges, with BoltzTraP2's limit on the Fermi function's argument (fd._FD_XMAX) set to 60. For the second set, our script finds the mean squared velocity at each energy in bins of 0.005 meV, on up to eight randomly shifted k-meshes.", "BoltzTraP2 interpolated the bands from 999 k-points that symmetry leaves distinct, and misses further points near the edges by about 2 meV. The crystal's lattice planes lie up to 10.9 Å apart, so each k-point near a band edge was put on a line of 12 across the zone, at right angles to those planes. As a check, the sums were repeated with lines of half as many, and with a Fourier series that is smoother from one line to the next, and on a coarser mesh of the interpolated bands, each time with other random shifts. That changes the given tables of Seebeck coefficients and conductivities by 2% or less, with a coefficient's size taken as at least 86 μV/K and at most 500.", "If the real crystal has a gap, even HSE06 may leave it too narrow or closed, since the structure was relaxed without one, which can move the bonds that set it.", "The undoped values hang on the overlap, and the coefficient above all on the assumption that electrons and holes have the same relaxation time.", "The highest power factor is sought among the dopings of 10¹⁷ to 10²¹ per cm³ that give the coefficient the carriers' own sign, and leave the Fermi level within 0.5 eV of the overlap. At 300, 600 and 900 K it is still rising at one of those limits. At 300, 600 and 900 K its coefficient is under 100 μV/K in size, so the carriers' own conduction of heat would leave a poor thermoelectric.", "The remaining notes are on the crystal's structure and ground state.", "Learned potentials relaxed some other structures of this formula and put them higher, and DFT didn't calculate them, so one may still be lower.", "By the formula's charges, there are holes on its Cu or its anions, which r²SCAN may spread too far. So the real crystal may have moments or a gap, as most other salts with such holes do in our calculations."]}, "run_times": {"this_property": ["r²SCAN+SOC single point with band energies, 9 runs (18 atoms, 240 k-points): from 44 s (bands at 38 k-points) to 2.1 min (bands at 156 k-points) on 16 vCPUs, summing to 11 min.", "BoltzTraP2, band interpolation and Boltzmann transport, 4 runs (18 atoms, 23 bands): from 30 s to 2.1 min (both of those: 999 irreducible k-points) on 4 vCPUs (AMD EPYC), summing to 4.2 min.", "BoltzTraP2, band interpolation and search for valleys (18 atoms, 23 bands, 539 irreducible k-points): 15 s on 4 vCPUs (AMD EPYC).", "Together these used 3.2 vCPU-hours."]}}